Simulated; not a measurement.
{"material": "amorphous Al₅₇Ta₃₄Si₉ oxide", "family": "amorphous high-κ oxides", "design": {"base": "Al", "second": "Si", "second_percent": 9, "third": "Ta", "third_percent": 34, "fourth": null, "fourth_percent": 0, "nitrogen": 0}, "nominal_atomic_percent": {"Al": 19.76, "O": 65.34, "Si": 3.12, "Ta": 11.79}, "method": "One cell of this glass, which learned potentials quenched from the melt and DFT then relaxed. One cell's values scatter about the glass's. Springs kept the hot anions from pairing. So fast a quench leaves more disorder than a real glass has, and the composition may really crystallise or unmix. VASP then calculated the cells in r²SCAN+rVV10 at one k-point, without spin. A cell counts as relaxed if no force is over 0.15 eV/Å. A learned potential proposes how the ions follow a strain or a field, and directions in which it slides are pinned. That can leave one cell's modulus a fifth too high. The moduli are Voigt's averages, an upper bound. Neighbours are counted within 1.32 times the cation's usual distance to its three nearest anions, and their means are over the cations. The mean bond length averages each kind of bond's median. The formation energy is from the elements' crystals and molecules, whose runs had their own cutoff and k-meshes, with no correction. The electrons' responses are plain r²SCAN's. The spectrum is of independent electrons on a finer mesh, with the empty bands raised by HSE06's shift. Tauc's line is fitted where α is 30,000 to 200,000 per cm, and no gap is given where it ends well below the cells' lowest transitions. The index is at 633 nm, from ε∞ in a finite field, with that spectrum's dispersion.", "check_against_measurements": {"summary": "Against measurements on dense films and bulk glasses of oxides and oxynitrides, this method's mean error, and its root-mean-square error in a change, were: density 1% low and 5% (45 cases); Young's modulus 18% low and 21% (29 cases); index 1% high and 3% (34 cases); dielectric constant κ 3% low and 37% (76 cases); Tauc gap 13% low and 23% (31 cases, and 1 with no value). Over amorphous materials of all sorts, they were 1% high and 2% for 50 bond lengths, and 1% high and 13% for 53 coordination numbers. No formation energy or thermal conductivity was compared.", "properties": {"density": {"bar": "met", "least_change_taken_as_resolved": "12%"}, "Young's modulus": {"bar": "missed, with an error in a change of 21% (23% among films), against a bar of 11% and 64% for predicting no change", "least_change_taken_as_resolved": "26%"}, "refractive index": {"bar": "missed, with an error in a change of 4.1% among films, against a bar of 3.5% and 19% for predicting no change", "least_change_taken_as_resolved": "7%"}, "dielectric constant κ": {"bar": "missed, with an error in a change of 37% (45% among films), against a bar of 15% and 90% for predicting no change", "least_change_taken_as_resolved": "57%"}, "Tauc gap": {"bar": "missed, with an error in a change of 23%, against a bar of 9% and 39% for predicting no change", "least_change_taken_as_resolved": "26%"}, "mean bond length": {"bar": "missed, with an error in a change of 2.7% among films, against a bar of 2% and 22% for predicting no change", "least_change_taken_as_resolved": "4%"}, "mean coordination number": {"bar": "missed, with an error in a change of 13% (15% among films), against a bar of 10% and 69% for predicting no change", "least_change_taken_as_resolved": "17%"}}}, "atoms_in_the_cell": {"Al": 19, "O": 64, "Si": 4, "Ta": 11}, "density_g_per_cm3": 5.317, "youngs_modulus_gpa": 136.823, "mean_coordination": 4.941, "mean_bond_length_angstrom": 1.855, "formation_energy_ev_per_atom": -3.111, "bulk_modulus_gpa": 101.038, "shear_modulus_gpa": 53.685, "failures": [], "structure_from_the_learned_potential": {"cubic_cell_side_angstrom": 10.463, "positions_angstrom": {"Al": [[3.375, 0.456, 2.277], [8.82, 1.946, 8.007], [9.492, 3.077, 0.62], [9.51, 10.053, 6.923], [4.134, 8.315, 8.044], [1.396, 1.403, 7.937], [7.757, 9.258, 0.882], [0.301, 4.11, 6.506], [7.854, 7.614, 6.107], [3.137, 5.617, 5.896], [8.047, 4.464, 6.544], [6.669, 9.722, 8.256], [5.178, 6.927, 4.344], [5.808, 1.73, 6.856], [2.799, 8.329, 4.026], [2.388, 5.154, 3.378], [7.055, 2.363, 3.015], [4.248, 0.598, 9.589], [7.297, 6.986, 2.047]], "O": [[6.608, 6.309, 0.462], [8.271, 5.783, 2.868], [8.459, 6.847, 9.053], [4.413, 2.568, 5.82], [7.957, 9.14, 7.103], [5.677, 6.342, 2.733], [7.435, 6.063, 6.901], [7.617, 0.738, 3.637], [5.715, 3.284, 3.623], [0.498, 2.376, 10.428], [0.74, 5.631, 3.315], [3.3, 7.357, 6.783], [4.48, 8.652, 4.351], [5.685, 1.105, 0.081], [1.496, 3.021, 7.226], [10.061, 3.404, 2.252], [0.442, 2.648, 4.998], [8.714, 7.678, 1.009], [2.86, 1.862, 1.351], [6.619, 7.897, 4.9], [5.798, 7.733, 8.034], [9.941, 10.035, 5.167], [9.322, 7.547, 5.171], [6.647, 3.358, 6.172], [0.177, 8.738, 7.413], [9.471, 4.853, 0.271], [7.063, 1.177, 8.103], [3.364, 4.778, 2.029], [1.026, 7.18, 0.729], [0.566, 6.387, 8.804], [1.324, 5.714, 6.426], [9.27, 3.617, 7.502], [2.248, 0.716, 6.544], [10.213, 8.774, 2.911], [3.212, 6.562, 4.181], [5.218, 3.853, 0.37], [5.047, 5.331, 5.269], [9.434, 4.837, 5.442], [5.053, 0.36, 2.908], [8.763, 1.289, 6.253], [8.902, 0.024, 1.172], [1.383, 8.295, 5.024], [8.384, 3.036, 4.028], [2.653, 3.748, 9.897], [6.894, 8.743, 2.386], [2.744, 1.191, 3.865], [0.905, 9.854, 0.761], [2.588, 8.274, 9.005], [2.593, 9.243, 2.55], [5.922, 0.321, 5.701], [8.491, 2.459, 9.697], [2.675, 4.134, 4.797], [2.536, 1.26, 9.298], [3.669, 10.004, 0.436], [3.703, 7.283, 1.09], [7.019, 9.228, 9.84], [7.489, 2.797, 1.368], [4.571, 5.955, 9.55], [10.21, 0.785, 8.114], [0.03, 0.846, 2.981], [4.79, 9.998, 8.238], [4.886, 2.336, 8.47], [6.513, 4.372, 8.749], [3.679, 4.746, 7.335]], "Si": [[10.26, 10.101, 1.92], [5.394, 3.734, 5.112], [2.068, 2.332, 0.073], [10.334, 8.573, 4.507]], "Ta": [[6.105, 9.849, 4.058], [4.2, 4.134, 8.937], [6.592, 2.62, 10.113], [2.363, 8.586, 0.6], [1.379, 7.386, 7.496], [9.442, 1.455, 4.461], [2.447, 2.157, 5.348], [6.7, 6.305, 8.938], [9.868, 6.563, 10.383], [9.593, 4.705, 3.483], [4.704, 5.703, 1.149]]}}, "structure_relaxed_by_dft": {"cubic_cell_side_angstrom": 10.436, "positions_angstrom": {"Al": [[3.367, 0.445, 2.258], [8.801, 1.945, 7.994], [9.441, 3.059, 0.658], [9.485, 10.039, 6.904], [4.123, 8.306, 7.999], [1.391, 1.389, 7.937], [7.728, 9.244, 0.87], [0.304, 4.096, 6.492], [7.83, 7.596, 6.09], [3.129, 5.602, 5.873], [8.022, 4.444, 6.525], [6.644, 9.682, 8.221], [5.158, 6.907, 4.335], [5.787, 1.71, 6.847], [2.786, 8.303, 4.014], [2.379, 5.137, 3.361], [7.036, 2.372, 3.014], [4.244, 0.616, 9.569], [7.285, 6.963, 2.028]], "O": [[6.6, 6.292, 0.449], [8.235, 5.77, 2.879], [8.45, 6.836, 9.007], [4.395, 2.542, 5.821], [7.935, 9.12, 7.073], [5.67, 6.322, 2.728], [7.408, 6.045, 6.871], [7.605, 0.748, 3.629], [5.678, 3.267, 3.612], [0.487, 2.381, 10.43], [0.739, 5.644, 3.311], [3.298, 7.325, 6.753], [4.463, 8.636, 4.334], [5.691, 1.084, 0.099], [1.496, 3.0, 7.215], [10.043, 3.364, 2.287], [0.435, 2.676, 4.99], [8.692, 7.667, 0.997], [2.862, 1.876, 1.369], [6.597, 7.877, 4.883], [5.786, 7.731, 7.97], [9.912, 10.012, 5.146], [9.289, 7.517, 5.148], [6.621, 3.339, 6.165], [0.161, 8.722, 7.402], [9.434, 4.836, 0.306], [7.048, 1.178, 8.1], [3.342, 4.771, 2.006], [1.036, 7.16, 0.717], [0.573, 6.358, 8.764], [1.324, 5.687, 6.39], [9.245, 3.611, 7.492], [2.224, 0.688, 6.536], [10.189, 8.742, 2.892], [3.209, 6.542, 4.162], [5.219, 3.845, 0.366], [5.037, 5.318, 5.263], [9.409, 4.837, 5.441], [5.04, 0.357, 2.897], [8.75, 1.286, 6.246], [8.872, 0.038, 1.166], [1.379, 8.265, 5.028], [8.341, 3.049, 4.047], [2.648, 3.755, 9.885], [6.878, 8.724, 2.377], [2.735, 1.163, 3.858], [0.899, 9.84, 0.734], [2.586, 8.265, 8.964], [2.567, 9.21, 2.54], [5.92, 0.313, 5.698], [8.474, 2.464, 9.674], [2.682, 4.116, 4.777], [2.532, 1.268, 9.291], [3.665, 9.999, 0.448], [3.718, 7.285, 1.083], [6.988, 9.173, 9.802], [7.503, 2.8, 1.374], [4.57, 5.948, 9.509], [10.18, 0.778, 8.118], [0.051, 0.834, 2.978], [4.776, 9.985, 8.215], [4.872, 2.312, 8.471], [6.494, 4.355, 8.713], [3.664, 4.717, 7.3]], "Si": [[10.236, 10.076, 1.905], [5.365, 3.716, 5.107], [2.057, 2.34, 0.094], [10.305, 8.546, 4.488]], "Ta": [[6.096, 9.813, 4.041], [4.189, 4.123, 8.906], [6.579, 2.605, 10.073], [2.361, 8.567, 0.585], [1.37, 7.371, 7.447], [9.417, 1.459, 4.441], [2.436, 2.137, 5.338], [6.681, 6.298, 8.896], [9.844, 6.539, 10.348], [9.57, 4.7, 3.488], [4.701, 5.692, 1.146]]}}, "run_times": ["melt and quench on the learned potential PET-MAD-S 1.6 (with VASP's single points, to correct its pressure), 6 runs (98 to 101 atoms): 2,569 to 6,510 s each on 4 vCPUs (AMD EPYC, Intel Xeon).", "r²SCAN+rVV10 relaxation in VASP, 6 runs (98 to 101 atoms): 273 to 1,288 s each on 16 vCPUs (AMD EPYC, Intel Xeon).", "r²SCAN response to a field in VASP, 4 runs (101 atoms): 1,199 to 2,169 s each on 16 vCPUs (AMD EPYC, Intel Xeon).", "r²SCAN+rVV10 force constants in VASP, 4 runs (101 atoms): 598 to 895 s each on 16 vCPUs (AMD EPYC, Intel Xeon).", "r²SCAN+rVV10 elastic constants in VASP, 6 runs (98 to 101 atoms): 575 to 1,509 s each on 16 vCPUs (AMD EPYC, Intel Xeon).", "HSE06 levels in VASP, 4 runs (101 atoms): 143 to 215 s each on 16 vCPUs (AMD EPYC, Intel Xeon).", "r²SCAN optical spectrum in VASP, 4 runs (101 atoms): 482 to 612 s each on 16 vCPUs (AMD EPYC, Intel Xeon)."]}